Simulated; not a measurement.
{"formula": "La2FeAgN", "space_group": "P4/mmm", "property": "Bader charges", "method": {"name": "r²SCAN, with Bader's analysis of the density", "program": "our DFT code", "known_error": "In our tests on over 100 crystals, our DFT code's and VASP's mean charges of an element differed by 0.01 e in the median, and by about 0.3 e at most, in perchlorates, where our DFT code's match a calculation with all the electrons."}, "notes": ["A Bader charge is not an oxidation state: in a salt it's usually smaller, and in an alloy it also counts how the atoms share the space.", "Our own script averages the atoms' charges, and gives any maximum of the density on a bond between two like atoms of a non-metal or metalloid to those atoms.", "Electrons between the atoms, as in an electride, count as an atom's unless the density has a maximum there.", "The remaining notes are on the crystal's structure and ground state.", "r²SCAN can give a metal moments that are too large, or that the real one lacks, and can choose the wrong order.", "r²SCAN puts the magnetic metals Cr, Fe and Co too low in energy beside many of their compounds, so this crystal's energy above the hull may be too high."], "structure": {"cell": {"a": 5.343, "c": 3.691}, "sites": [["La", "2e", 0, 0.5, 0.5], ["Fe", "1a", 0, 0, 0], ["Ag", "1c", 0.5, 0.5, 0], ["N", "1b", 0, 0, 0.5]], "relaxed_in": "r²SCAN", "starting_structure": "a calculated one from the Alexandria database"}, "values": {"mean_charges_e": {"La": 1.41, "Fe": 0.1, "Ag": -1.25, "N": -1.66}, "mean_basin_volumes_Å3": {"La": 22.7, "Fe": 17.9, "Ag": 29.0, "N": 13.1}}, "ground_state": {"method": "r²SCAN", "program": "our DFT code", "energy_above_hull_meV_per_atom": 71, "magnetic_order": "antiferromagnetic"}, "run_times": {"this_property": ["Our DFT code, r²SCAN single point with Bader charges (10 atoms, 567 k-points, spin-polarised): 20 s on 16 vCPUs (AMD EPYC)."]}}